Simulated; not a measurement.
{"formula": "ZrSiS", "space_group": "P4/nmm", "property": "relaxed structure and ground state", "method": {"name": "r²SCAN-L", "program": "VASP 6.6.1", "in_general": "The crystal is relaxed with density functional theory in VASP, a plane-wave PAW code, using r²SCAN-L, a meta-GGA functional that takes the density's Laplacian in place of the orbitals' kinetic energy, with spin. DFT starts from a learned potential's guess (PET-MAD or PET-OMat) where that lies near the starting structure, and from the starting structure too where the guess goes far. A few collinear magnetic orders are tried wherever a moment survives, and the relaxation keeps the starting symmetry unless such an order lowers it. All this is at 0 K, for perfectly ordered crystals, without zero-point energy, spin–orbit coupling, a Hubbard U or long-range dispersion forces. VASP gives the energies, forces and stresses, and our own optimiser moves the atoms and the cell, with the stress corrected for the finite cutoff. With moments it converges badly in VASP at these settings. In our tests on 16 small magnets a tenth of its runs failed, and only four crystals had a result after four or more hours on 16 CPUs. Four elements that it doesn't take here converged in it to energies that seem too low by over 0.1 eV per atom, and a compound could do the same.", "caveats": ["In our tests this functional took one or more elements, which it isn't run on, to energies that seem too low by over 0.1 eV per atom. A compound could do the same."]}, "structure": {"origin_choice": 2, "cell": {"a": 3.553, "c": 8.115}, "sites": [["Zr", "2c", 0.25, 0.25, 0.2683], ["Si", "2a", 0.75, 0.25, 0], ["S", "2c", 0.25, 0.25, 0.6225]], "relaxed_in": "r²SCAN-L", "starting_structure": "a measured one from the Crystallography Open Database", "before_relaxation": {"space_group": "P4/nmm", "origin_choice": 2, "cell": {"a": 3.55, "c": 8.07}, "sites": [["Zr", "2c", 0.25, 0.25, 0.271], ["Si", "2a", 0.75, 0.25, 0], ["S", "2c", 0.25, 0.25, 0.622]]}}, "values": {"volume_Å3_per_atom": 17.08, "density_g_per_cm3": 4.91, "formation_energy_eV_per_atom": -1.292, "band_gap_eV": 0.0, "magnetic_order": "none"}, "measured": ["Measured at an unlisted temperature: a = 3.550 Å and c = 8.070 Å (Onken et al., Zeitschrift für anorganische und allgemeine Chemie 333, 267, 1964; COD 1538429). The relaxed volume is 0.7% larger. In the measured cell, the relaxed fractional coordinates put every atom within 0.03 Å of its measured place."], "notes_on_the_results": {"notes": ["Relaxed ZrSiS: space group P4/nmm, 6 atoms in the primitive cell, 17.08 Å³ per atom, 4.91 g/cm³", "Neighbours: Zr has 5 S (4 at 2.66 and 1 at 2.87 Å), 4 Si at 2.81 Å and 4 Zr at 3.55 Å. Si has 4 Si at 2.51 Å and 4 Zr at 2.81 Å. S has 5 Zr (4 at 2.66 and 1 at 2.87 Å) [SZr₅ square pyramid].", "Formation energy: −1.292 eV per atom, from hcp Zr (space group P6_3/mmc), Si (space group Fd-3m) and orthorhombic S₈ (space group Fddd).", "Magnetism: no moments. No lower state came from starting with parallel spins.", "Band gap (r²SCAN-L): none, as the valence and conduction bands overlap, by at least 0.39 eV. The density of states at the Fermi level, averaged over about 0.1 eV, is 0.11 per eV per atom."]}, "run_times": {"this_calculation": ["VASP, r²SCAN-L single point, 5 runs (6 atoms): from 99 s (75 k-points, spin-polarised, light settings) to 3.1 min (256 k-points) on 4 vCPUs (AMD EPYC), summing to 11 min.", "The learned potential PET-OMat, finite-difference Hessian to precondition DFT's relaxation, 2 runs (6 atoms): 9 to 12 s each on 4 vCPUs.", "VASP, r²SCAN-L relaxation (6 atoms, 196 k-points, 3 steps): 6.5 min on 4 vCPUs (AMD EPYC).", "VASP, r²SCAN-L relaxation (6 atoms, 432 k-points, 3 steps): 2.1 min on 16 vCPUs (AMD EPYC).", "VASP, r²SCAN-L single point with band energies (6 atoms, 432 k-points, bands at 481 k-points): 2.7 min on 16 vCPUs (AMD EPYC).", "Together these used 2.5 vCPU-hours."]}}